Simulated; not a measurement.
{"what": "The passage of one Rh atom through graphene with a six-atom hole (one ring) whose 6 rim atoms each carry one H.", "series": ["Metals through graphene with a six-atom hole (one ring) whose 6 rim atoms each carry one H (the metal changes)", "Rh through openings in graphene (the opening changes)", "Rh through sheets with a six-atom hole (one ring) whose 6 rim atoms each carry one H (the sheet changes)"], "method": "Plane-wave PAW DFT in our DFT code, with a smooth cutoff about 510 eV, Gaussian smearing of 0.05 eV, a dipole correction and a search for lower electronic states at each minimum and top. Structures, and every value that names no other method, are from r²SCAN+rVV10 on a shifted 2×2 k-mesh, at its own lattice constant. The values of HSE06+rVV10, rev-vdW-DF2, RPBE are single points at those structures, and not their own minima or saddles. HSE06's rVV10 has our DFT code's own fitted damping. RPBE has no dispersion. Each value under energies includes the change that r²SCAN+rVV10 gave on a shifted 4×4 k-mesh. The periodic cell is neutral, with one guest, and the sheet free-standing, with no substrate, metal film or field. Energies are static, with no zero-point or thermal terms, and with collinear spin and no spin–orbit coupling.", "search": "The learned potential PET-MAD-S 1.6 proposed the structures: it dropped the atom on up to ten spots of each face (or of one, where they're alike) and put it at 16 random places in the sheet, all within 3.4 Å of the defect's middle, and relaxed 7 ways through, of which 2 had their minima relaxed in DFT. The minima and tops given here were then relaxed in r²SCAN+rVV10, with every atom free and the cell fixed, the tops by a climbing elastic band. The atom was also dropped into the widest channel in r²SCAN+rVV10 itself. The path is the lowest over all those hops, which may be joined through copies by symmetry. Hops that looked far lower than the highest weren't climbed. No path was tried on which the atom stays behind in place of one of the sheet's, so a lower route may exist.", "lab_check": "The barriers are unchecked, as we found no measured one for a metal's passage through a known opening. Against related measurements, mostly on supported sheets or bulk crystals, r²SCAN+rVV10 missed two of our marks. Taking a top under the free atom's energy plus 0.3 eV as passable, it gave 4 of 5 reported outcomes (3 of them inferred with DFT's help), but not the only one that was blocked, Au at bilayer silica. For K on graphene it gave a binding 46% (0.46 eV) stronger, and a height just over 7% lower, than those on graphite, against marks of 25% and 7%. It met our marks on 6 bond lengths in graphene's holes (1.2% off on average; 4 are EXAFS fits of N-doped carbon powders) and on adatoms' sites and magnetism (5 of 6 right, but not Co's site).", "known_errors": "The search can miss a lower path or minimum. A second one, with other random starts and twice the effort, moved 5 of 58 random cases' barriers by over 0.1 eV: one down by 0.4 eV (53%), and four up by 8 to 14%. Another learned potential led DFT to a barrier over 0.1 eV lower in 2 of 27 (by 4 to 5%), and to such a deeper minimum in 1 of 28 (by 7% of its binding). Cells about twice as large moved 10 barriers by 0.05 eV on average (1.5% of their mean, but 45% of the smallest), and their binding energies by up to 7%, though the cases that depend most on the k-mesh weren't among them. In 4 cases VASP, on the same structures, differed by up to 0.02 eV in the barrier (at most 8%) and up to 0.13 eV in the binding energy (29% of that one).", "definitions": "A minimum counts if the guest has pulled none of the sheet's atoms from its place and lies within 4.2 Å of the defect's axis, or else only where no other was found. A landing is the lowest such one that an atom dropped from that side relaxed into, which can lie within the sheet, or at which the proposed paths stopped at over 0.5 Å from the middle on that side, if the way from there has the same top. A barrier is the path's top over that landing, so it leaves out the energy to get away again afterwards. The binding energy is the free atom's and the empty sheet's, less that of the deepest minimum that counts, which needn't lie on the path. A height is over the sheet's middle plane, as that lies about the atom. The solid metal is fcc Rh.", "empty_sheet": {"cell": "C66H6", "unstrained_lattice_constant_A": 2.455, "faces_are_alike": true, "widest_straight_channel_radius_to_the_nuclei_A": 1.82, "buckling_A": 0.02, "cell_moment_muB": {"r²SCAN+rVV10": 0.0, "HSE06+rVV10": 0.0, "rev-vdW-DF2": 0.0, "RPBE": 0.0}, "work_function_of_the_upper_face_eV": 4.26, "about": "This is the lowest form that was found from starts near the plain cut. One whose atoms have hopped to other sites could be lower.", "largest_move_as_the_opening_relaxed_A": 0.13}, "free_atom_moment_muB": {"r²SCAN+rVV10": 3.0, "HSE06+rVV10": 3.0, "rev-vdW-DF2": 3.0, "RPBE": 3.0}, "energies": {"barrier_from_above_eV": {"r²SCAN+rVV10": 0.82, "HSE06+rVV10": 1.08, "rev-vdW-DF2": 0.84, "RPBE": 0.94}, "binding_energy_eV": {"r²SCAN+rVV10": 2.07, "HSE06+rVV10": 1.85, "rev-vdW-DF2": 2.49, "RPBE": 1.7}, "top_over_the_free_atom_eV": {"r²SCAN+rVV10": -1.25, "HSE06+rVV10": -0.77, "rev-vdW-DF2": -1.65, "RPBE": -0.76}, "deepest_minimum_over_the_solid_metal_eV": {"r²SCAN+rVV10": 3.72}, "top_over_the_solid_metal_eV": {"r²SCAN+rVV10": 4.54}, "deepest_minimum_over_an_adatom_on_the_perfect_sheet_eV": {"r²SCAN+rVV10": -0.68, "HSE06+rVV10": -0.58, "rev-vdW-DF2": -0.72, "RPBE": -0.8}, "top_over_an_adatom_on_the_perfect_sheet_eV": {"r²SCAN+rVV10": 0.14, "HSE06+rVV10": 0.51, "rev-vdW-DF2": 0.12, "RPBE": 0.15}}, "agreement": {"barrier_from_above": "The 4 functionals span 0.26 eV (32% of r²SCAN+rVV10's value), and agree on the sign.", "binding_energy": "The 4 functionals span 0.79 eV (38% of r²SCAN+rVV10's value), and agree on the sign.", "top_over_the_free_atom": "The 4 functionals span 0.89 eV (71% of r²SCAN+rVV10's value), and agree on the sign."}, "rates": {"about": "log₁₀ of the passages a second of an atom at the upper landing, by Arrhenius's law with an assumed, and not calculated, attempt frequency of 10¹³ per second. It leaves out getting away on the far side, and the atom's leaving by easier ways.", "at_100_C": {"r²SCAN+rVV10": 1.9, "HSE06+rVV10": -1.6, "rev-vdW-DF2": 1.7, "RPBE": 0.3, "spread_in_decades": 3.5}, "at_400_C": {"r²SCAN+rVV10": 6.9, "HSE06+rVV10": 4.9, "rev-vdW-DF2": 6.7, "RPBE": 6.0, "spread_in_decades": 1.9}}, "landing_from_above": {"height_A": 1.59, "nearest_neighbours_A": {"C": [2.11, 2.11, 2.2, 2.21]}, "guest_hirshfeld_moment_muB": 0.63, "guest_bader_charge_e": 0.29, "largest_move_of_a_sheet_atom_A": 0.8, "cell_moment_muB": {"r²SCAN+rVV10": 1.0, "HSE06+rVV10": 1.0, "rev-vdW-DF2": 1.0, "RPBE": 1.0}, "work_function_of_the_upper_face_eV": 4.04}, "top_of_the_path": {"height_A": 0.4, "nearest_neighbours_A": {"H": [1.59], "C": [2.02, 2.06]}, "guest_hirshfeld_moment_muB": 0.22, "guest_bader_charge_e": 0.24, "largest_move_of_a_sheet_atom_A": 1.65, "cell_moment_muB": {"r²SCAN+rVV10": 1.0, "HSE06+rVV10": 1.0, "rev-vdW-DF2": 0.99, "RPBE": 1.0}, "work_function_of_the_upper_face_eV": 4.21, "energy_of_bending_the_sheet_alone_eV": 3.43}, "path": {"about": "From above to below, in r²SCAN+rVV10, without the finer mesh. Energies count from the landing from above, and the images' include the smearing's entropy.", "steps": [{"minimum_eV": 0.0, "height_A": 1.59, "nearest_neighbours_A": {"C": [2.11, 2.11, 2.2, 2.21]}}, {"hop": "climbed", "top_eV": 0.81, "images_height_A": [1.59, 1.42, 0.79, 0.4, 0.4], "images_eV": [0.0, 0.27, 0.76, 0.81, 0.38], "images_cell_moment_muB": [1.0, 1.0, 1.0, 1.0, 1.0]}, {"minimum_eV": 0.38, "height_A": 0.4, "nearest_neighbours_A": {"H": [1.52], "C": [1.95, 2.08]}}, {"hop": "climbed", "top_eV": 0.48, "images_height_A": [0.4, 0.12, -0.19, -0.29, -0.4], "images_eV": [0.38, 0.48, 0.34, 0.21, 0.2], "images_cell_moment_muB": [1.0, 1.0, 1.0, 1.0, 1.0]}, {"minimum_eV": 0.2, "height_A": -0.4, "nearest_neighbours_A": {"H": [1.55], "C": [1.94, 2.07]}}, {"hop": "climbed", "top_eV": 0.78, "images_height_A": [-0.4, -0.72, -0.44, -0.19, -0.55, -0.54, -0.56], "images_eV": [0.2, 0.3, 0.21, 0.58, 0.7, 0.78, 0.69], "images_cell_moment_muB": [1.0, 1.0, 1.0, 1.0, 1.0, 1.0, 1.0], "its_dips_relaxed": [{"minimum_eV": 0.2, "height_A": -0.4, "nearest_neighbours_A": {"H": [1.55], "C": [1.94, 2.07]}}]}, {"minimum_eV": 0.69, "height_A": -0.56, "nearest_neighbours_A": {"H": [1.8, 1.82], "C": [2.15, 2.16]}}, {"hop": "climbed", "top_eV": 0.81, "images_height_A": [-0.56, -0.5, -0.4, -0.32, -0.4], "images_eV": [0.69, 0.7, 0.81, 0.51, 0.38], "images_cell_moment_muB": [1.0, 1.0, 1.0, 1.0, 1.0]}, {"minimum_eV": 0.38, "height_A": -0.4, "nearest_neighbours_A": {"H": [1.52], "C": [1.95, 2.08]}}, {"hop": "a copy of another by symmetry", "top_eV": 0.81, "images_height_A": [-0.4, -0.4, -0.79, -1.42, -1.59], "images_eV": [0.38, 0.81, 0.76, 0.27, 0.0], "images_cell_moment_muB": [1.0, 1.0, 1.0, 1.0, 1.0]}, {"minimum_eV": 0.0, "height_A": -1.59, "nearest_neighbours_A": {"C": [2.11, 2.11, 2.2, 2.21]}}], "crosses_this_far_from_the_axis_A": 0.9, "higher_paths_tops_eV": [0.84]}, "structures": {"about": "Cartesian positions in Å, from r²SCAN+rVV10, of the guest and of 24 of the sheet's atoms about its way.", "cell": [[14.728, 0.0, 0.0], [-7.364, 12.755, 0.0], [0.0, 0.0, 14.0]], "empty": ["C -1.22 3.55 0.00", "C 0.00 2.89 -0.01", "C 2.47 -2.83 0.00", "C 2.51 -1.45 0.00", "C 2.51 1.45 -0.01", "C 3.69 0.72 0.00", "C 1.22 3.55 -0.01", "C 2.47 2.83 -0.01", "C 3.69 -0.72 0.00", "C -3.69 0.72 0.00", "C -2.47 -2.83 0.01", "C -1.22 -3.55 0.01", "C -3.69 -0.72 0.00", "C -2.51 -1.45 0.01", "C -2.50 1.45 0.00", "C -2.47 2.83 0.00", "C 0.00 -2.89 0.01", "C 1.22 -3.55 0.00", "H -1.57 -0.91 0.01", "H -1.57 0.91 0.00", "H 0.00 1.82 -0.01", "H 1.57 0.91 -0.01", "H 1.57 -0.91 0.00", "H 0.00 -1.82 0.01"], "landing_from_above": ["Rh 2.64 0.01 1.39", "C -1.21 3.55 0.06", "C 0.00 2.89 0.03", "C 2.46 -2.84 -0.07", "C 2.46 -1.43 -0.27", "C 2.46 1.43 -0.29", "C 3.70 0.72 -0.29", "C 1.22 3.56 -0.02", "C 2.46 2.84 -0.10", "C 3.70 -0.72 -0.28", "C -3.69 0.72 0.10", "C -2.47 -2.83 0.12", "C -1.21 -3.55 0.10", "C -3.69 -0.72 0.11", "C -2.50 -1.45 0.14", "C -2.50 1.45 0.11", "C -2.47 2.83 0.09", "C 0.00 -2.89 0.08", "C 1.22 -3.56 0.02", "H -1.57 -0.91 0.16", "H -1.57 0.91 0.13", "H 0.02 1.81 0.07", "H 1.60 1.00 -0.80", "H 1.60 -1.01 -0.78", "H 0.02 -1.81 0.14"], "top_of_the_path": ["Rh 1.08 0.07 0.22", "C -1.22 3.54 -0.05", "C -0.01 2.87 -0.17", "C 2.44 -2.78 0.09", "C 2.47 -1.37 -0.03", "C 2.47 1.38 -0.54", "C 3.74 0.70 -0.31", "C 1.23 3.54 -0.15", "C 2.45 2.82 -0.23", "C 3.72 -0.71 -0.18", "C -3.69 0.72 0.09", "C -2.48 -2.84 0.24", "C -1.23 -3.56 0.25", "C -3.69 -0.73 0.15", "C -2.51 -1.45 0.20", "C -2.51 1.44 0.06", "C -2.48 2.82 0.01", "C -0.01 -2.90 0.32", "C 1.21 -3.53 0.19", "H -1.57 -0.92 0.18", "H -1.57 0.90 0.08", "H -0.01 1.79 -0.38", "H 2.07 1.21 -1.55", "H 1.45 -0.90 -0.98", "H 0.00 -1.82 0.47"]}, "run_times": ["relaxation with r²SCAN+rVV10 in our DFT code (2 atoms): 4 s on 8 vCPUs (AMD EPYC).", "starting structures, relaxed by the learned potential PET-MAD-S 1.6 (72 atoms): 65 s on 4 vCPUs (AMD EPYC).", "r²SCAN+rVV10 relaxations in our DFT code, with searches for lower electronic states, 13 runs (72 to 73 atoms): 57 to 791 s each on 16 vCPUs (AMD EPYC, Intel Xeon).", "a search for resting places and paths, by the learned potential PET-MAD-S 1.6 (73 atoms): 1,702 s on 8 vCPUs (AMD EPYC).", "r²SCAN+rVV10 climbing elastic band in our DFT code, with a search for lower electronic states at its top, 9 runs (73 atoms): 676 to 1,618 s each on 16 vCPUs (AMD EPYC, Intel Xeon).", "single points in our DFT code, with searches for lower electronic states, by r²SCAN+rVV10, rev-vdW-DF2, RPBE, 4 runs (1 to 73 atoms): 53 to 446 s each on 16 vCPUs (AMD EPYC).", "HSE06+rVV10 single point in our DFT code, started from r²SCAN+rVV10's, with searches for lower electronic states, 2 runs (73 atoms): 641 to 1,298 s each on 16 vCPUs (AMD EPYC).", "single points in our DFT code, with searches for lower electronic states, by r²SCAN+rVV10 (72 atoms): 207 s on 16 vCPUs (AMD EPYC).", "HSE06+rVV10 single point in our DFT code, started from r²SCAN+rVV10's, with searches for lower electronic states, 2 runs (1 to 72 atoms): 14 to 26 s each on one H200.", "r²SCAN+rVV10 relaxation of the solid metal in our DFT code (1 atoms): 10 s on 8 vCPUs (AMD EPYC)."]}